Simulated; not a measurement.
{"formula": "Sr2LaY", "space_group": "P4mm", "property": "magnetic moments under pressure", "method": {"name": "r²SCAN, from cells of slightly less and more volume with the shape and atoms relaxed, at 0 K", "program": "dft", "known_error": "In our tests of r²SCAN on three strongly magnetic metals, the net moment's fall with pressure was within 12% of the measured one in two of them, but three times too small in YFe₂, and in 29 crystals whose d ln m/d ln V was 1 or more, another meta-GGA found no magnetic order in half, and typically differed by a factor of two in the rest."}, "notes": ["The remaining notes are on the crystal's structure and ground state.", "r²SCAN can give a metal moments that are too large, or that the real one lacks, and can choose the wrong order."], "values": {"log_moment_slope_with_log_volume": 0.01, "hydrostatic_bulk_modulus_GPa": 18.9}, "structure": {"cell": {"a": 3.916, "c": 11.718}, "sites": [["Sr", "1a", 0, 0, 0], ["Sr", "1b", 0.5, 0.5, 0.2942], ["La", "1a", 0, 0, 0.5511], ["Y", "1b", 0.5, 0.5, 0.7512]], "relaxed_in": "r²SCAN", "starting_structure": "a calculated one from the Alexandria database"}, "ground_state": {"method": "r²SCAN", "program": "dft", "energy_above_hull_meV_per_atom": 99, "magnetic_order": "ferromagnetic"}, "notes_on_the_results": {"notes": ["With 2% less and more volume (steps of 0.02 in ln V), and the shape and atoms relaxed, in the same magnetic order, the pressure changes by +0.39 and −0.37 GPa, which is a bulk modulus of 18.9 GPa. Each 1% of volume changes a by 0.39% and c by 0.22%.", "The integral of the spin density's size, which is 0.60 μB per atom, changes by −0.07% when squeezed and by −0.02% when stretched, so d ln m/d ln V is 0.01. The net moment changes by +0.006 and −0.007 μB per formula unit."]}, "run_times": {"this_property": ["r²SCAN relaxation in a fixed cell, 7 runs (4 atoms, 1,152 k-points, spin-polarised): from 49 s (1 step) to 87 s (2 steps) on 16 vCPUs (Intel Xeon), summing to 7.8 min."]}}